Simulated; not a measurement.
{"series": "A molecule parts over two of the surface's atoms (the proton's relay: none; the surface: hydroxylated β-Ga₂O₃(010), with 5.8 terminal OH and 5.8 bridging OH per nm²; the atoms to which its halves are drawn: Ga and O)", "what_changes": "the etchant", "about": "These values are gathered from the members' own records, and the series may have further members that aren't given here. A pair of members is compared in the methods that have both. The methods disagree on it if two put it in opposite orders, each by more than any stated margin, and it's otherwise too close to tell if one is within that margin. Signs are counted likewise. A percentage is null where the mean size is within the margin. Agreement between methods doesn't show that they're right.", "quantities": [{"quantity": "the adsorption energy, in eV"}, {"quantity": "the reaction energy, in eV", "methods_and_checks": ["Plane-wave PAW DFT on slabs in VASP 6.6.1, with no zero-point terms. A learned potential proposed the structures, r²SCAN+rVV10 converged them, and any other method is a single point on those. This sort of step hasn't been checked against measurements. Where 17 saddles from the same search were set against experiments, mostly for small molecules on silicon and metals, r²SCAN+rVV10's energy from the gas was off by 0.38 eV on average (70% of their mean size), and too low in 16. These checks, and any counts of repeated searches, are from calculations in our DFT code, another code. The quickest 26 of 28 steps that were searched afresh in both codes had the same sort of outcome, though in one a search found only a part of the path. Their r²SCAN+rVV10 barriers and other energies differed by a mean 0.018 eV (under 2%), and by at most 0.05 eV but for two reaction energies (0.13 and 0.28 eV), whose searches probably found different products. The other 2 weren't compared. RPBE has no dispersion term, so can put a state that dispersion binds, as it does a large adsorbed molecule, far too high. The methods' agreement is therefore also counted without it."], "members": [{"member": "HBr", "note": "Its path ends as Br (on 1 Ga) + H (on 1 OH). It's to the lowest product found, which is at another bond or site than the path. The path's own is -1.29 eV in r²SCAN+rVV10.", "r²SCAN+rVV10": -1.45, "HSE06-D3(BJ)": -1.43, "rev-vdW-DF2": -1.25, "RPBE": -0.5}, {"member": "HCl", "note": "Its path ends as Cl (on 1 Ga) + H (on 1 OH). It's to the lowest product found, which is at another bond or site than the path. The path's own is -1.20 eV in r²SCAN+rVV10.", "r²SCAN+rVV10": -1.38, "HSE06-D3(BJ)": -1.3, "rev-vdW-DF2": -1.17, "RPBE": -0.46}, {"member": "HF", "note": "Its path ends as F (on 1 Ga) + H (on 1 O).", "r²SCAN+rVV10": -1.31, "HSE06-D3(BJ)": -1.07, "rev-vdW-DF2": -1.08, "RPBE": -0.55}], "agreement": {"margin": 0.03, "all methods but RPBE": {"on_each_member's_sign": {"agree": 3, "disagree": 0}, "on_each_pair's_order": {"agree": 3, "disagree": 0}}, "all methods": {"on_each_member's_sign": {"agree": 3, "disagree": 0}, "on_each_pair's_order": {"agree": 1, "disagree": 2}}, "HSE06-D3(BJ) against r²SCAN+rVV10": {"on_each_member's_sign": {"agree": 3, "disagree": 0}, "on_each_pair's_order": {"agree": 3, "disagree": 0}, "mean_difference": 0.113, "mean_absolute_difference_as_percent_of_the_mean_size": 8.2, "mean_absolute_difference_in_changes_between_members_as_percent_of_their_mean_size": 157.1}, "rev-vdW-DF2 against r²SCAN+rVV10": {"on_each_member's_sign": {"agree": 3, "disagree": 0}, "on_each_pair's_order": {"agree": 3, "disagree": 0}, "mean_difference": 0.213, "mean_absolute_difference_as_percent_of_the_mean_size": 15.5, "mean_absolute_difference_in_changes_between_members_as_percent_of_their_mean_size": 21.4}, "RPBE against r²SCAN+rVV10": {"on_each_member's_sign": {"agree": 3, "disagree": 0}, "on_each_pair's_order": {"agree": 1, "disagree": 2}, "mean_difference": 0.877, "mean_absolute_difference_as_percent_of_the_mean_size": 63.5, "mean_absolute_difference_in_changes_between_members_as_percent_of_their_mean_size": 135.7}}}]}